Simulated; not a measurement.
{"formula": "Al2(CN2)3", "space_group": "R-3c", "property": "lattice thermal conductivity", "of": {"temperature_K": 300}, "method": {"name": "the phonons' Boltzmann equation with three-phonon, four-phonon and isotope scattering, and wave-like tunnelling between branches, on forces from r²SCAN", "program": "The DFT code, phono3py 4.13 and FourPhonon 1.3, with our own scripts for the force constants", "known_error": "In our test of r²SCAN near 300 K on 44 crystals that are bonded in three dimensions, it lay typically 13% above single crystals' measured values and 50% above polycrystals', and one in ten was off by a factor of 2."}, "notes": ["The crystal is taken as perfectly ordered, and any mixing of its elements on one kind of site, as in a solid solution, would usually lower the conductivity, and greatly if their masses differ widely.", "The conductivity is a mean over directions, for the perfect lattice as it is at 0 K, whether or not that survives to this temperature.", "The force constants were fitted to the forces in 64 randomly displaced supercells, with Born charges found by perturbation theory with r²SCAN.", "The strongest bonds set the cubic forces' share, which says little of a loosely held atom.", "The carriers' medians are weighted by the heat that each mode carries, and that of the free path needn't be the product of the other two. These medians follow whichever modes still carry the heat, so more scattering can raise them.", "Branches are counted from the lowest at each wavevector.", "The phonons' mesh has 225 wavevectors, and a listed mode's share of the heat is that of all its equivalent wavevectors together. The modes nearest Γ also stand for the longer waves that the mesh misses, so their shares, and those of the lowest frequencies, depend on the mesh. The four-phonon rates are sampled at random, so the lifetime and share of a mode that is scattered mostly that way can be far off.", "Tunnelling between branches is in the conductivity, and is left out of the shares of the heat and of the medians.", "The grains' walls are taken to scatter every phonon. The values by axis within one grain have the bulk crystal's tunnelling.", "Wavevectors q are in the reciprocal axes of the conventional cell.", "The remaining notes are on the crystal's structure and ground state.", "The gap in r²SCAN is typically 20 to 30% too narrow, by our tests."], "structure": {"cell": {"a": 5.429, "c": 27.472}, "sites": [["Al", "12c", 0, 0, 0.1652], ["C", "18e", 0.3137, 0, 0.25], ["N", "36f", 0.001, 0.3874, 0.54]], "relaxed_in": "r²SCAN", "starting_structure": "a calculated one from the Alexandria database"}, "values": {"conductivity_W_per_m_K": 14, "conductivity_by_axis_W_per_m_K": {"a": 12, "b": 12, "c": 18}, "isotopically_pure_conductivity_W_per_m_K": 14, "conductivity_in_100_nm_grains_W_per_m_K": 11, "conductivity_by_axis_within_one_100_nm_grain_W_per_m_K": {"a": 9.5, "b": 9.5, "c": 13}, "frequency_below_which_heat_is_carried_in_100_nm_grains_cm-1": {"50%": 133, "90%": 341}, "percent_of_heat_by_the_lowest_three_branches_in_100_nm_grains": 50, "lattice_thermal_diffusivity_mm2_per_s": 6.3, "isochoric_heat_capacity_MJ_per_m3_K": 2.3, "heat_carriers": {"median_free_path_nm": 28, "median_speed_km_per_s": 4.2, "median_lifetime_ps": 5.5, "percent_of_heat_capacity_that_carries_half_the_heat": 2.3}, "frequency_below_which_heat_is_carried_cm-1": {"50%": 120, "90%": 304}, "percent_of_heat_by_frequency_cm-1": {"0 to 100": 32, "100 to 150": 37, "150 to 200": 10, "200 to 250": 7, "250 to 300": 5, "300 to 350": 4, "350 to 400": 3, "over 400": 4}, "percent_of_heat_by_branch": {"1": 19, "2": 27, "3": 13, "4": 11, "5": 9, "6": 2, "7 to 66": 20}, "modes_that_carry_the_most_heat": [{"branch": 2, "at": "q = (0, 1/5, 1/3)", "equivalent_wavevectors": 6, "frequency_cm-1": 75, "speed_km_per_s": 8.6, "lifetime_ps": 13, "percent_of_heat": 6.7}, {"branch": 2, "at": "q = (1/5, 0, 1/3)", "equivalent_wavevectors": 6, "frequency_cm-1": 74, "speed_km_per_s": 8.8, "lifetime_ps": 12, "percent_of_heat": 6.7}, {"branch": 2, "at": "q = (1/5, 0, 0)", "equivalent_wavevectors": 6, "frequency_cm-1": 62, "speed_km_per_s": 4.0, "lifetime_ps": 20, "percent_of_heat": 2.4}, {"branch": 1, "at": "q = (1/5, 0, 1/3)", "equivalent_wavevectors": 6, "frequency_cm-1": 64, "speed_km_per_s": 3.9, "lifetime_ps": 19, "percent_of_heat": 2.0}, {"branch": 1, "at": "q = (1/5, 0, 0)", "equivalent_wavevectors": 6, "frequency_cm-1": 54, "speed_km_per_s": 3.9, "lifetime_ps": 17, "percent_of_heat": 2.0}, {"branch": 1, "at": "q = (0, 1/5, 1/3)", "equivalent_wavevectors": 6, "frequency_cm-1": 63, "speed_km_per_s": 3.9, "lifetime_ps": 17, "percent_of_heat": 1.9}, {"branch": 2, "at": "q = (1/5, 1/5, 2/3)", "equivalent_wavevectors": 12, "frequency_cm-1": 127, "speed_km_per_s": 6.0, "lifetime_ps": 5.6, "percent_of_heat": 1.6}, {"branch": 4, "at": "q = (0, 1/5, 1/3)", "equivalent_wavevectors": 6, "frequency_cm-1": 113, "speed_km_per_s": 7.3, "lifetime_ps": 4.2, "percent_of_heat": 1.6}], "heat_capacity_weighted_anharmonic_linewidth_percent_of_frequency": 1.1, "cubic_forces_at_classical_thermal_displacements_percent_of_harmonic": 13, "four_phonon_percent_of_heat_carrying_phonons_scattering": 16, "tunnelling_percent_of_conductivity": 5}, "ground_state": {"method": "r²SCAN", "program": "dft", "energy_above_hull_meV_per_atom": 70, "magnetic_order": "none"}, "notes_on_the_results": {"notes": ["The conductivity would be 21% higher without four-phonon scattering, and unchanged in the relaxation-time approximation.", "Our own correction for the longest sound waves, which phono3py's mesh samples poorly, gives 10% of the conductivity.", "Tunnelling isn't calculated again for the mean values without four-phonon scattering, with one isotope of each element and in grains, but is held at 0.70 W/(m K).", "By the fitted force constants, the lowest optical mode at Γ is 89 cm⁻¹, moving the atoms mostly perpendicular to c, with 64% of its kinetic energy on N and 35% on Al; and the lowest mode of the waves that double the cell, at q = (0, 0, 3/2), is 60 cm⁻¹, moving the atoms mostly perpendicular to c, with 54% of its kinetic energy on N, 33% on Al and 13% on C.", "A separate calculation of its harmonic spectrum, by frozen waves, found no imaginary mode at its own wavevectors."]}, "run_times": {"this_property": ["Drawing of randomly displaced supercells: 2 s on 4 vCPUs (Intel Xeon).", "r²SCAN single point, 66 runs: from 6 s (66 atoms, 6 k-points) to 19 s (110 atoms, 2×2×2 k-mesh) on 16 vCPUs, summing to 13 min.", "r²SCAN single point, 2 runs (88 atoms, 3 k-points): 17 to 18 s each on 4 vCPUs (AMD EPYC).", "r²SCAN DFPT permittivity and Born charges with their ground state (22 atoms, 49 k-points, further k-points of its own for the field's response): 12 s on 16 vCPUs (AMD EPYC).", "phono3py and FourPhonon, phonon Boltzmann transport with three-phonon scattering and randomly sampled four-phonon processes, after a fit of force constants to given forces (22 atoms, 225 three-phonon q-points): 3.5 min on 16 vCPUs (Intel Xeon).", "Together these used 4.4 vCPU-hours."]}}